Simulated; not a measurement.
{"material": "amorphous SiO₂/largely crystalline HfO₂ with an oxide layer of 75% Nd and 25% Sm", "family": "dipole layers between amorphous silica and largely crystalline hafnia", "design": {"dopant": "Sm", "codopant": "Nd", "share": 75}, "added_cations_1e14_per_cm2": {"Nd": 5.44, "Sm": 1.81}, "method": "Learned potentials made this structure. NEP89 quenched the two films, and PET-MAD relaxed them, and then, with every mass set to 25 u, melted the middle of the stack at 5000 K, held it at 3200 K for 4.5 ps, cooled it to 1400 K in 9 ps and then to 100 K, and relaxed it. r²SCAN in our DFT code at 500 eV (PAW, Γ point, dipole correction) then relaxed it for up to 12 steps, towards 0.12 eV/Å. Atoms tagged 0 stayed where the potentials put them, and those tagged 2 moved as one body. The undoped stacks' and crystalline oxides' values were calculated beforehand in our DFT code, with the same PAW files. A threshold shift is the vacuum step of a blank, which is the same stack with a layer of HfO₂, less this stack's. The learned potential is poor for open 4f shells, so it melted La in place of Nd, and only the DFT relaxation tells the two apart. There Nd is trivalent, with its 4f electrons held in the core, so their levels are left out of the gap. The learned potential is poor for open 4f shells, so it melted Y in place of Sm, and only the DFT relaxation tells the two apart. There Sm is trivalent, with its 4f electrons held in the core, so their levels are left out of the gap.", "check_against_measurements": "This method missed its check: for six elements, differences between mean shifts were 0.32 V off, where 0.25 was allowed and predicting no change gives 0.44. That supports a large change's direction, and not its size. The other quantities are unchecked. No measured shift was compared for Nd. No measured shift was compared for Sm.", "limits": "There is no silicon channel, gate metal or fixed charge, and the layer was put at the interface by hand. The potentials have no explicit long-range electrostatics. PET-MAD's energies favour large dipoles more than r²SCAN's do, so it probably exaggerates differences between layers. The slab's free faces can set its gap. The melt's height is fixed by an assumed volume for each oxide, which the added thickness mostly repeats.", "note": "This is one small glass. Its step scatters from glass to glass by 0.6 to 1.2 V, depending on the layer, so only the mean of many is a prediction. A state's shares are as our DFT code divides it among the atoms, and another division would give other shares.", "caution": "Some of these results are doubtful; see the notes after them.", "zero_of_the_shifts": "The blank only adds HfO₂ to HfO₂, which should shift nothing, yet its vacuum step lies 0.26 ± 0.05 V from that of the stack with no layer, for an unknown cause. So the zero of these shifts is unsure by about that much, and those from the blank were mostly more negative than the measured ones.", "threshold_shift_of_all_cells_V": {"mean": -0.48, "standard_error": 0.07, "cells": 128, "mean_from_the_stack_with_no_layer": -0.215}, "r2SCAN": {"vacuum_step_hafnia_less_silica_eV": -1.735, "slab_gap_eV": 4.066, "highest_filled_state_shares": {"O": 0.96, "Si": 0.03, "Hf": 0.0, "Nd": 0.01, "Sm": 0.0}, "lowest_empty_state_shares": {"O": 0.42, "Si": 0.0, "Hf": 0.49, "Nd": 0.06, "Sm": 0.02}, "threshold_shift_V": 0.759, "largest_force_left_eV_per_angstrom": 0.077, "dopants": {"Nd": {"effective_coordination_number": 6.06, "oxygen_bond_angstrom": 2.443, "share_of_its_oxygens_on_Si": 0.43, "share_of_its_oxygens_on_Hf": 0.68}, "Sm": {"effective_coordination_number": 6.12, "oxygen_bond_angstrom": 2.352, "share_of_its_oxygens_on_Si": 0.0, "share_of_its_oxygens_on_Hf": 1.0}}, "Si_O_Si_bridges": 43, "oxygens_on_one_Si": 10, "O_O_bonds": 0}, "structure_from_the_learned_potentials": {"cell_angstrom": [10.5, 10.5, 30.0], "elements": "O O O O O O Si O Si Si Si O O O O O Si Si Si O O O O O O Si Si Si O O O Si O O O O Si O O O O Si O O O O Si Si O O Si Si O O Si O O O O O Si Si Si Si O O O Si O O O Si O O Hf O O Hf O Hf O O O Hf O Hf O O O O Hf O Hf Hf Hf Hf O O O O O O Hf O O O Hf O Hf O O O O Hf O O Hf Hf O O O Hf O O Hf O Hf O O O Hf Hf O O O Hf Hf O O O O Hf O O O Nd O O Nd Sm O O O O O Nd O Nd Sm Nd O O Nd O", "tags": "10111001101101000101001001100010000101111001000010001111001111100101010121112212222122111221211121121122211112112222121221122112211122122111222111111111111111111111", "positions_angstrom": [[7.836, 2.38, 10.374], [5.072, 6.774, 6.777], [5.775, 5.975, 10.174], [7.748, 2.502, 13.192], [1.798, 8.57, 11.984], [7.881, 7.636, 6.44], [1.552, 8.604, 6.783], [6.563, 8.366, 11.24], [4.197, 5.733, 10.051], [4.148, 9.952, 6.615], [7.112, 9.912, 11.298], [3.547, 7.156, 10.525], [2.979, 3.093, 6.685], [8.364, 8.025, 14.61], [3.766, 5.393, 8.507], [9.77, 1.144, 8.872], [4.413, 2.364, 6.916], [2.063, 3.444, 14.932], [8.202, 1.289, 9.276], [3.709, 4.608, 11.121], [1.189, 4.68, 8.266], [5.832, 3.13, 6.608], [7.584, 10.246, 12.793], [2.469, 7.542, 7.647], [9.342, 5.638, 5.719], [2.115, 7.138, 11.282], [9.428, 7.572, 13.446], [9.357, 4.074, 6.166], [6.7, 7.83, 8.632], [0.802, 9.751, 7.646], [1.062, 6.71, 10.136], [0.252, 5.694, 9.127], [4.373, 0.968, 6.068], [9.897, 6.681, 8.127], [2.63, 5.498, 6.184], [8.261, 6.712, 10.354], [3.447, 0.871, 9.069], [0.587, 0.13, 12.991], [0.52, 9.942, 10.279], [5.576, 2.693, 11.836], [9.225, 6.119, 12.721], [7.42, 2.819, 6.888], [1.883, 1.278, 8.886], [4.545, 0.812, 13.299], [0.444, 3.66, 6.078], [4.423, 2.023, 8.504], [1.805, 4.212, 6.81], [0.62, 0.262, 8.886], [5.796, 0.268, 10.951], [3.784, 10.035, 8.208], [9.432, 7.019, 6.587], [6.34, 7.835, 7.054], [0.734, 2.585, 15.082], [9.904, 4.847, 10.269], [6.779, 7.237, 10.106], [2.241, 6.128, 12.556], [8.34, 2.939, 5.48], [7.462, 1.465, 7.821], [4.477, 5.12, 13.745], [3.528, 1.032, 10.713], [4.775, 1.203, 11.752], [8.789, 5.51, 11.27], [3.269, 4.857, 12.695], [3.541, 6.37, 7.232], [8.438, 3.956, 7.564], [8.016, 10.316, 10.001], [2.795, 9.296, 5.91], [7.215, 2.964, 11.747], [5.598, 9.187, 6.49], [7.889, 0.14, 16.016], [0.24, 7.899, 6.043], [0.45, 9.538, 11.823], [7.798, 3.054, 22.502], [5.381, 0.975, 16.154], [3.016, 6.604, 20.104], [2.113, 7.702, 16.375], [7.798, 10.055, 22.503], [3.96, 1.3, 22.999], [5.426, 2.586, 18.08], [1.294, 6.55, 24.094], [7.842, 1.302, 24.459], [10.326, 6.552, 22.7], [10.325, 3.051, 22.702], [7.902, 4.6, 17.043], [2.589, 4.8, 24.47], [1.294, 3.05, 24.095], [1.636, 8.168, 19.613], [4.286, 6.984, 18.555], [1.367, 0.506, 19.493], [7.841, 4.802, 24.457], [6.549, 3.049, 24.089], [3.885, 8.329, 20.896], [9.212, 4.801, 22.987], [4.807, 3.028, 19.969], [3.69, 1.507, 17.228], [8.191, 9.888, 20.176], [0.148, 1.3, 24.515], [9.28, 9.565, 18.528], [10.34, 9.786, 15.885], [5.402, 1.299, 24.52], [6.333, 1.895, 20.518], [8.197, 2.967, 18.412], [1.295, 10.049, 24.095], [0.148, 4.801, 24.516], [2.548, 6.553, 22.513], [6.664, 8.155, 20.082], [7.0, 1.46, 17.372], [8.981, 4.867, 20.867], [2.849, 10.102, 20.36], [10.324, 10.05, 22.704], [6.211, 5.081, 16.131], [3.035, 2.778, 18.729], [5.072, 10.05, 22.707], [6.548, 6.549, 24.088], [2.589, 1.303, 24.472], [5.401, 8.299, 24.52], [5.475, 8.712, 18.572], [9.212, 1.3, 22.987], [10.175, 7.489, 17.366], [2.547, 3.054, 22.512], [7.799, 6.554, 22.502], [7.319, 6.23, 20.442], [2.457, 3.592, 13.326], [2.589, 8.302, 24.469], [3.961, 8.3, 22.998], [8.146, 6.03, 18.654], [0.607, 6.389, 15.898], [5.402, 4.8, 24.52], [7.841, 8.301, 24.457], [9.021, 1.257, 20.796], [7.914, 2.99, 20.41], [8.688, 8.853, 16.579], [0.147, 8.299, 24.517], [5.073, 3.05, 22.707], [6.816, 10.416, 18.774], [6.549, 10.049, 24.089], [9.212, 8.3, 22.987], [9.508, 5.171, 16.144], [3.666, 1.434, 20.898], [4.007, 10.149, 18.658], [5.073, 6.549, 22.706], [3.96, 4.8, 22.999], [2.547, 10.056, 22.513], [1.38, 5.428, 19.667], [0.351, 7.446, 14.255], [2.158, 9.392, 14.564], [3.729, 4.692, 20.798], [9.669, 8.593, 12.192], [6.059, 9.7, 14.519], [1.049, 9.485, 17.778], [9.102, 8.151, 20.868], [3.398, 2.827, 15.691], [6.487, 8.385, 16.894], [7.619, 2.815, 15.946], [2.019, 4.981, 15.568], [9.463, 1.299, 14.438], [6.343, 4.519, 20.257], [4.26, 6.46, 15.906], [10.264, 6.845, 19.488], [1.521, 3.045, 20.299], [7.563, 4.533, 11.634], [2.41, 0.202, 16.492], [5.674, 3.151, 14.573], [4.257, 8.341, 14.67]]}, "structure_after_r2SCAN": {"cell_angstrom": [10.5, 10.5, 30.0], "elements": "O O O O O O Si O Si Si Si O O O O O Si Si Si O O O O O O Si Si Si O O O Si O O O O Si O O O O Si O O O O Si Si O O Si Si O O Si O O O O O Si Si Si Si O O O Si O O O Si O O Hf O O Hf O Hf O O O Hf O Hf O O O O Hf O Hf Hf Hf Hf O O O O O O Hf O O O Hf O Hf O O O O Hf O O Hf Hf O O O Hf O O Hf O Hf O O O Hf Hf O O O Hf Hf O O O O Hf O O O Nd O O Nd Sm O O O O O Nd O Nd Sm Nd O O Nd O", "tags": "10111001101101000101001001100010000101111001000010001111001111100101010121112212222122111221211121121122211112112222121221122112211122122111222111111111111111111111", "positions_angstrom": [[7.785, 2.4, 10.307], [5.072, 6.774, 6.777], [5.795, 5.94, 10.145], [7.771, 2.417, 13.077], [1.81, 8.489, 11.931], [7.881, 7.636, 6.44], [1.552, 8.604, 6.783], [6.599, 8.328, 11.232], [4.224, 5.692, 10.031], [4.148, 9.952, 6.615], [7.159, 9.872, 11.258], [3.576, 7.106, 10.527], [2.979, 3.093, 6.685], [8.316, 7.847, 14.375], [3.766, 5.393, 8.507], [9.77, 1.144, 8.872], [4.413, 2.364, 6.916], [2.049, 3.211, 14.723], [8.202, 1.289, 9.276], [3.717, 4.516, 11.019], [1.189, 4.68, 8.266], [5.832, 3.13, 6.608], [7.654, 10.197, 12.743], [2.469, 7.542, 7.647], [9.342, 5.638, 5.719], [2.147, 7.046, 11.27], [9.432, 7.433, 13.265], [9.357, 4.074, 6.166], [6.7, 7.83, 8.632], [0.802, 9.751, 7.646], [1.062, 6.664, 10.149], [0.252, 5.694, 9.127], [4.373, 0.968, 6.068], [9.897, 6.681, 8.127], [2.63, 5.498, 6.184], [8.265, 6.654, 10.301], [3.447, 0.871, 9.069], [0.561, -0.003, 12.918], [0.542, 9.882, 10.225], [5.548, 2.619, 11.826], [9.273, 5.959, 12.61], [7.42, 2.819, 6.888], [1.883, 1.278, 8.886], [4.615, 0.646, 13.238], [0.444, 3.66, 6.078], [4.423, 2.023, 8.504], [1.805, 4.212, 6.81], [0.62, 0.262, 8.886], [5.842, 0.223, 10.887], [3.784, 10.035, 8.208], [9.432, 7.019, 6.587], [6.34, 7.835, 7.054], [0.707, 2.39, 14.918], [9.885, 4.771, 10.185], [6.79, 7.203, 10.088], [2.28, 6.011, 12.521], [8.34, 2.939, 5.48], [7.462, 1.465, 7.821], [4.47, 4.879, 13.638], [3.537, 0.957, 10.705], [4.8, 1.106, 11.714], [8.762, 5.409, 11.176], [3.26, 4.685, 12.586], [3.541, 6.37, 7.232], [8.438, 3.956, 7.564], [8.06, 10.301, 9.978], [2.795, 9.296, 5.91], [7.18, 2.934, 11.695], [5.598, 9.187, 6.49], [7.9, -0.114, 15.79], [0.24, 7.899, 6.043], [0.444, 9.431, 11.74], [7.908, 2.729, 22.149], [5.447, 0.73, 15.89], [3.112, 6.274, 19.764], [2.162, 7.471, 16.094], [7.908, 9.73, 22.15], [4.07, 0.976, 22.646], [5.505, 2.379, 17.739], [1.404, 6.224, 23.741], [7.952, 0.978, 24.106], [10.436, 6.226, 22.347], [10.436, 2.726, 22.349], [7.952, 4.334, 16.704], [2.699, 4.475, 24.117], [1.405, 2.724, 23.742], [1.736, 7.859, 19.364], [4.338, 6.642, 18.193], [1.428, 0.296, 19.298], [7.952, 4.477, 24.104], [6.659, 2.724, 23.736], [4.019, 8.015, 20.535], [9.322, 4.476, 22.634], [4.914, 2.73, 19.638], [3.743, 1.242, 16.899], [8.199, 9.583, 19.867], [0.258, 0.975, 24.162], [9.294, 9.336, 18.241], [10.32, 9.571, 15.618], [5.512, 0.974, 24.167], [6.463, 1.578, 20.108], [8.326, 2.684, 18.088], [1.405, 9.724, 23.742], [0.258, 4.476, 24.163], [2.658, 6.228, 22.16], [6.722, 7.825, 19.746], [7.062, 1.199, 17.143], [9.092, 4.566, 20.509], [2.92, 9.783, 20.041], [10.434, 9.725, 22.35], [6.238, 4.823, 15.865], [3.145, 2.482, 18.417], [5.183, 9.725, 22.354], [6.659, 6.224, 23.735], [2.699, 0.978, 24.118], [5.512, 7.974, 24.167], [5.491, 8.41, 18.27], [9.322, 0.975, 22.634], [10.205, 7.244, 17.068], [2.657, 2.73, 22.159], [7.909, 6.229, 22.149], [7.377, 5.92, 20.106], [2.397, 3.413, 13.112], [2.7, 7.977, 24.116], [4.071, 7.975, 22.644], [8.166, 5.724, 18.31], [0.652, 6.158, 15.613], [5.512, 4.475, 24.167], [7.951, 7.976, 24.104], [9.112, 0.949, 20.466], [8.047, 2.686, 20.063], [8.709, 8.608, 16.312], [0.258, 7.974, 24.164], [5.183, 2.725, 22.354], [6.803, 10.087, 18.47], [6.659, 9.724, 23.736], [9.322, 7.975, 22.634], [9.52, 4.985, 15.788], [3.8, 1.097, 20.558], [3.991, 9.825, 18.293], [5.183, 6.224, 22.352], [4.07, 4.474, 22.646], [2.657, 9.731, 22.16], [1.524, 5.035, 19.34], [0.36, 7.329, 14.056], [2.185, 9.121, 14.346], [3.864, 4.395, 20.477], [9.665, 8.462, 12.021], [6.07, 9.481, 14.354], [1.09, 9.257, 17.508], [9.155, 7.861, 20.542], [3.417, 2.576, 15.41], [6.429, 8.119, 16.559], [7.661, 2.533, 15.69], [2.066, 4.742, 15.38], [9.416, 1.087, 14.27], [6.444, 4.197, 19.953], [4.305, 6.25, 15.622], [10.336, 6.457, 19.197], [1.65, 2.676, 19.991], [7.493, 4.503, 11.569], [2.43, 0.007, 16.152], [5.683, 2.914, 14.438], [4.28, 8.123, 14.374]]}, "notes_on_the_results": {"known_limit": "Where our DFT code holds a lanthanide's 4f shell in the core, it uses pslibrary's PAW files with an added f projector. That projector was set by agreement with VASP, so a repeat in VASP isn't wholly independent. "}, "run_times": ["melt and quench of 2 cells with the learned potential PET-MAD, 64 runs (164 atoms): 2,916 to 4,838 s each on 4 vCPUs (AMD EPYC, Intel Xeon).", "r²SCAN relaxation in our DFT code, 128 runs (164 atoms): 154 to 1,115 s each on 16 vCPUs (AMD EPYC, Intel Xeon).", "HSE06 single point in our DFT code, 4 runs (164 atoms): 474 to 1,267 s each on 16 vCPUs (AMD EPYC, Intel Xeon)."]}